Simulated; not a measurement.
{"formula": "Sc2RuInC", "space_group": "P4/mmm", "property": "optical response and colour of a metal", "method": {"name": "r²SCAN", "program": "dft", "known_error": "In our tests on 21 metals, its reflectance near 633 nm missed the measured one by 4 percentage points in the median, but by 19 to 28 in copper, TiN and AuAl₂, and in an earlier test by 38 in VN."}, "notes": ["The spectrum is that of independent particles, without local fields or spin–orbit coupling. The free electrons' damping isn't calculated, but taken as 0.1 eV. The transitions between bands are smeared by 0.1 eV, and their lifetimes, which would smooth peaks and dips, are left out.", "A reflectance is a flat surface's at normal incidence, and the colour is that of its mirror reflection in daylight. They and ε are means over polarisations. The film is free-standing and has that mean ε, and the sunlight is AM1.5G. The sphere is far smaller than the wavelength, and a value for a range is a mean over photon energy. The dip is the lowest clear local minimum from 390 to 750 nm, and its place is only rough.", "The lowest plasmon is taken as the first energy at which ε₁ rises through zero with an ε₂ under 2, or under 5 if that zero is sharp. The strongest peak of energy loss can lie far higher. Over 8 eV ε₁ often grazes zero, so the plasmon can be many eV wide, and another zero could have counted. Its energy hasn't been tested against measurement."], "values": {"unscreened_plasma_energy_of_free_electrons_eV": 4.53, "least_unscreened_plasma_energy_over_polarisations_eV": 4.28, "polarisation_of_plasmon_and_onset": "along c", "lowest_plasmon_eV": 15.26, "interband_onset_eV": null, "reflectance_percent": {"450 nm": 47, "550 nm": 45, "633 nm": 52, "650 nm": 53}, "permittivity_at_633_nm": {"ε1": -0.27, "ε2": 18}, "dip_in_reflectance": {"wavelength_nm": 520, "reflectance_percent": 43}, "interband_ε2": {"0.5 eV": 21, "0.75 eV": 14, "1 eV": 16, "1.25 eV": 19, "1.5 eV": 21, "2 eV": 17, "3 eV": 13, "5 eV": 8.6}, "plasmonic_quality_−ε1/ε2_at_633_nm": 0.02, "colour_CIELAB": {"L*": 74, "a*": 6, "b*": 0, "C*": 6}, "sunlight_absorbed_by_an_opaque_piece_percent": 48, "daylight_through_a_10_nm_film_percent": 30, "width_of_hyperbolic_range_eV": 0.0, "absorption_of_a_small_sphere_in_water_um2_per_um3": {"400 to 700 nm": 15, "700 to 1350 nm": 6.2}, "mean_interband_ε2_from_800_to_2500_nm": 17}, "structure": {"cell": {"a": 4.587, "c": 3.951}, "sites": [["Sc", "2e", 0, 0.5, 0.5], ["Ru", "1a", 0, 0, 0], ["In", "1c", 0.5, 0.5, 0], ["C", "1b", 0, 0, 0.5]], "relaxed_in": "r²SCAN", "starting_structure": "a calculated one from the Alexandria database"}, "ground_state": {"method": "r²SCAN", "program": "dft", "energy_above_hull_meV_per_atom": 12, "magnetic_order": "none"}, "notes_on_the_results": {"notes": ["The free electrons' plasma energy is 4.53 eV (4.3 across c and 5.0 along c). The plasmon is given for light polarised along c, where the crystal conducts best. That polarisation's ε₁ first rises through zero at 1.01 eV, but with an ε₂ of 16 that is too damped to count as a plasmon. The lowest zero that is sharp, or has little loss, is the plasmon at 15.26 eV.", "Up to 8 eV, the mean ε₂ of the transitions between bands has local peaks of 22 at 1.6 eV and 10 at 5.8 eV. For light polarised along c, the ε₂ of the transitions between bands is already over 1 at 0.3 eV, the lowest energy that is looked at, so no onset is given. A clear window, in which it stays under 1 just above the plasmon, is looked for only where the plasmon lies under 5 eV.", "At 633 nm, by axis, ε is −0.72 + 16i across c and 0.62 + 23i along c. Depending on the polarisation, it reflects 51% across c and 55% along c, a contrast of 5 points by the unrounded values.", "The absorption of a small sphere of it in water has no strong, clear peak between 0.5 and 5 eV, but rises to 54 μm² per μm³ by 5 eV. The sphere's plasmon needs ε₁ near −3.5 and a small ε₂.", "From 2.54 eV to 3.64 eV, ε₁ is negative for one polarisation and positive for another, and that is the widest of several such stretches. But to count as hyperbolic it has to be larger in size than ε₂ in both, and no such range is 0.05 eV wide. Within that stretch it comes nearest at 3.06 eV, where ε is 4.4 + 12i across c and −5.5 + 16i along c."]}, "run_times": {"this_property": ["r²SCAN single point with independent-particle optics (5 atoms, 686 k-points, 71 bands, k·p interpolation between the k-points): 39 s on 4 vCPUs (AMD EPYC)."]}}